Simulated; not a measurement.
{"formula": "BaO2", "space_group": "I4/mmm", "property": "surface energy and band edges", "of": {"face": "(0 0 1)", "termination": "O, with Ba at 0.74 Å beneath it as cut"}, "method": {"name": "r²SCAN on a slab, with HSE06 for the band edges that are marked so", "program": "dft", "known_error": "In our tests on ten faces, ionisation energies were on average 0.4 eV off in HSE06 and 0.8 in r²SCAN, and up to 1.1 and 1.7 too low (MgO), and seven faces' affinities 0.3 and 0.4 eV off on average, and up to 0.9 and 1.2; the surface energy is untested."}, "notes": ["The cut breaks 13.8 Ba–O (2.69 Å) bonds per nm², for the two new faces together.", "The slab is bare and stoichiometric. A learned potential (PET-OMat) chose its cut and starting positions, from which r²SCAN relaxed it, with its middle held. A reconstruction may have been missed.", "The remaining notes are on the crystal's structure and ground state.", "The gap in r²SCAN is typically 20 to 30% too narrow, by our tests."], "caution": "The crystal's structure or ground state is in some doubt; see the notes after the results.", "values": {"surface_energy_J_per_m2": 0.34, "ionisation_energy_eV": 4.58, "electron_affinity_eV": 1.89, "ionisation_energy_hse06_eV": 5.41, "electron_affinity_hse06_eV": 1.59, "gap_at_face_eV": 2.69, "tensile_surface_stress_averaged_over_directions_N_per_m": 1.1, "outer_atoms_move_out_from_slab_middle_A": {"O": 0.0}}, "structure": {"cell": {"a": 3.81, "c": 6.858}, "sites": [["Ba", "2a", 0, 0, 0], ["O", "4e", 0, 0, 0.3921]], "relaxed_in": "r²SCAN", "starting_structure": "a measured one from the Crystallography Open Database", "slab": {"atoms": 21, "thickness_A": 24.0, "surface_cell": {"a": 3.81, "b": 3.81, "gamma": 90.0}}}, "ground_state": {"method": "r²SCAN", "program": "dft", "energy_above_hull_meV_per_atom": 0, "magnetic_order": "none"}, "notes_on_the_results": {"notes": ["The remaining notes are on the crystal's structure and ground state.", "Learned potentials relaxed some other structures of this formula and put them higher, and DFT didn't calculate them, so one may still be lower."]}, "run_times": {"this_property": ["The learned potential PET-OMat, first guess at the structure, which DFT may not use (3 atoms): 10 s on 4 vCPUs (AMD EPYC).", "The learned potential PET-OMat, screening and relaxations of candidate slabs, 3 runs (at most 128 atoms): from 23 s (1 face) to 83 s (13 faces) on 16 vCPUs, summing to 2.6 min.", "r²SCAN relaxation in a fixed cell, 2 runs (cell with vacuum): 14 s (15 atoms, 25 k-points, 3 steps) and 24 s (18 atoms, 16 k-points, 4 steps) on 4 vCPUs (AMD EPYC).", "r²SCAN relaxation in a fixed cell, 4 runs (cell with vacuum): from 12 s (21 atoms, 25 k-points, 2 steps) to 7.3 min (84 atoms, 6 k-points, 5 steps) on 16 vCPUs (AMD EPYC), summing to 9.3 min.", "r²SCAN single point, 9 runs: from 2 s (3 atoms, 252 k-points) to 13 s (24 atoms, 25 k-points, cell with vacuum) on 4 vCPUs (AMD EPYC), summing to 55 s.", "r²SCAN single point, 3 runs (cell with vacuum): from 18 s (60 atoms, 4 k-points) to 52 s (60 atoms, 6 k-points) on 16 vCPUs (AMD EPYC), summing to 1.9 min.", "r²SCAN single point with band energies, 3 runs (cell with vacuum): from 8 s (24 atoms, 25 k-points, bands at 34 k-points) to 3.7 min (84 atoms, 6 k-points, bands at 17 k-points) on 16 vCPUs, summing to 4.1 min.", "r²SCAN single point with band energies, 2 runs (3 atoms, bands at 1 k-point): 1 s (6×6×6 k-mesh) and 1 s (128 k-points) on 4 vCPUs (AMD EPYC).", "HSE06 single point with band energies (3 atoms, 6×6×6 k-mesh, bands at 1 k-point): 10 s on 16 vCPUs (Intel Xeon).", "HSE06 single point, 3 runs (cell with vacuum): from 44 s (15 atoms, 16 k-points) to 60 min (60 atoms, 4 k-points) on 16 vCPUs (AMD EPYC), summing to 61 min.", "Together these used 21 vCPU-hours.", "These runs were for 3 cuts of its faces together."]}}